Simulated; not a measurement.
{"formula": "Hg4Te3S", "space_group": "P-4m2", "property": "Bader charges", "method": {"name": "r²SCAN+rVV10, with Bader's analysis of the density", "program": "our DFT code", "known_error": "In our tests on over 100 crystals, our DFT code's and VASP's mean charges of an element differed by 0.01 e in the median, and by about 0.3 e at most, in perchlorates, where our DFT code's match a calculation with all the electrons."}, "notes": ["Sites are numbered by element in the order of the structure's list, and are given only where an element's atoms differ by 0.05 e or more.", "A Bader charge is not an oxidation state: in a salt it's usually smaller, and in an alloy it also counts how the atoms share the space.", "Our own script averages the atoms' charges, and gives any maximum of the density on a bond between two like atoms of a non-metal or metalloid to those atoms.", "Electrons between the atoms, as in an electride, count as an atom's unless the density has a maximum there.", "The values leave out spin–orbit coupling."], "caution": "The crystal's structure or ground state is in some doubt; see the notes after the results.", "structure": {"cell": {"a": 4.521, "c": 12.639}, "sites": [["Hg", "2g", 0, 0.5, 0.1328], ["Hg", "2g", 0, 0.5, 0.6036], ["Te", "1a", 0, 0, 0], ["Te", "2f", 0.5, 0.5, 0.2648], ["S", "1d", 0, 0, 0.5]], "relaxed_in": "r²SCAN+rVV10", "starting_structure": "a calculated one, made by putting other elements into a structure from the Materials Project or the Crystallography Open Database and relaxing it with the learned potential PET-OMat"}, "values": {"mean_charges_e": {"Hg": 0.27, "Te": -0.16, "S": -0.61}, "charges_of_unlike_sites_e": {"Hg1": 0.16, "Hg2": 0.38}, "mean_basin_volumes_Å3": {"Hg": 28.7, "Te": 38.6, "S": 27.7}}, "ground_state": {"method": "r²SCAN+rVV10", "program": "our DFT code", "energy_above_hull_meV_per_atom": 30, "magnetic_order": "none"}, "notes_on_the_results": {"notes": ["The remaining notes are on the crystal's structure and ground state.", "The ground state's bands, in r²SCAN+rVV10, touch or overlap only slightly, and that functional can close a real gap."]}, "run_times": {"this_property": ["Our DFT code, r²SCAN+rVV10 single point with Bader charges (8 atoms, 384 k-points): 31 s on 4 vCPUs (AMD EPYC)."]}}